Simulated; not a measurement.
{"formula": "Sr2AuZn3Sn4", "space_group": "P-4m2", "property": "relaxed structure and formation energy", "method": {"name": "r²SCAN", "program": "dft", "known_error": "On alloys and other crystals with few anions or none in our tests, it missed measured formation enthalpies by 0.05 eV per atom and volumes by 1.5% on average."}, "notes": ["A learned potential took the relaxation's first steps, and DFT finished it. No distortion of lower symmetry was looked for, except any that an order of spins or orbitals brings, so the crystal may be unstable against one.", "The values with spin–orbit coupling rest on a further run, with no atom moved. All the others leave it out.", "The hull is built from a list of measured and predicted phases of these elements, in the same method. Most of those were relaxed by a learned potential and then loosely by DFT, which in a few left the potential's cell as it was.", "In our tests the cohesive energies of 22 transition metals missed by 0.4 eV per atom on average, and a compound carries its elements' errors in proportion.", "The states at the Fermi level are averaged over about 0.1 eV.", "A label such as Zn1 counts that element's sites, in the structure's order.", "Our list of phases has no other structure of this formula, so none was compared.", "r²SCAN puts grey tin, the reference for Sn, about 0.1 eV per atom too far below white tin, the metal (against the real difference in Mehl et al., arXiv:2010.07168). So a metal's formation energy can be about 0.1 eV too high for each Sn atom, as our fit to measured intermetallics also finds, with a wide scatter. That changes its energy above the hull only where elemental Sn is a competing phase."], "values": {"formation_energy_eV_per_atom": -0.435, "energy_above_hull_meV_per_atom": 19, "cohesive_energy_eV_per_atom": 2.88, "band_gap_eV": 0.0, "states_at_fermi_level_per_eV_per_atom": 0.27, "unenhanced_sommerfeld_coefficient_mJ_per_K2_per_mol_of_atoms": 0.65, "density_g_per_cm3": 7.06, "volume_Å3_per_atom": 24.55, "magnetic_order": "none", "formation_energy_with_spin_orbit_eV_per_atom": -0.437, "band_gap_with_spin_orbit_eV": 0.0, "states_at_fermi_level_with_spin_orbit_per_eV_per_atom": 0.28, "dimensions_of_bonding": 3, "is_polar": false, "nearest_neighbours_Å": {"Zn–Sn": 2.61, "Au–Sn": 2.77, "Sr–Sn": 3.52}, "neighbours": {"Sr": "8 Sn (4 at 3.52 and 4 at 3.74 Å), 2 Au at 3.58 Å and 6 Zn at 3.58 Å [1 more Sn at 4.19 Å]", "Au": "4 Sn at 2.77 Å, 4 Zn at 3.30 Å and 4 Sr at 3.58 Å", "Zn1": "4 Sn at 2.77 Å, 4 Au at 3.30 Å and 4 Sr at 3.58 Å", "Zn2": "5 Sn (1 at 2.61 and 4 at 2.79 Å) and 4 Sr at 3.58 Å", "Sn1 and Sn2": "4 Zn at 2.79 Å, 4 Sn at 3.30 Å and 4 Sr at 3.74 Å [distorted cuboctahedron]", "Sn3": "3 Zn (1 at 2.61 and 2 at 2.77 Å), 2 Au at 2.77 Å and 4 Sr at 3.52 Å [1 more Sr at 4.19 Å]"}, "lowest_mixture_of_other_formulas": [{"formula": "SrZn2Sn2", "space_group": "P2_1/m", "share_of_atoms": 0.454, "formation_energy_eV_per_atom": -0.401, "structure_is_from": "the Materials Project"}, {"formula": "SrAuSn", "space_group": "Pnma", "share_of_atoms": 0.3, "formation_energy_eV_per_atom": -0.815, "structure_is_from": "the Materials Project"}, {"formula": "Sr4Zn51", "space_group": "R-3", "share_of_atoms": 0.128, "formation_energy_eV_per_atom": -0.219, "structure_is_from": "the Materials Project"}, {"formula": "Sn", "share_of_atoms": 0.119}], "energy_above_that_mixture_meV_per_atom": 19}, "structure": {"cell": {"a": 4.668, "c": 11.265}, "sites": [["Sr", "2g", 0, 0.5, 0.2405], ["Au", "1a", 0, 0, 0], ["Zn", "1b", 0.5, 0.5, 0], ["Zn", "2g", 0, 0.5, 0.6362], ["Sn", "1c", 0.5, 0.5, 0.5], ["Sn", "1d", 0, 0, 0.5], ["Sn", "2g", 0, 0.5, 0.8682]], "relaxed_in": "r²SCAN", "before_relaxation": {"source": "a calculated one from the Alexandria database", "space_group": "P-4m2", "cell": {"a": 4.721, "c": 11.334}, "sites": [["Sr", "2g", 0, 0.5, 0.2395], ["Au", "1a", 0, 0, 0], ["Zn", "1b", 0.5, 0.5, 0], ["Zn", "2g", 0, 0.5, 0.6362], ["Sn", "1c", 0.5, 0.5, 0.5], ["Sn", "1d", 0, 0, 0.5], ["Sn", "2g", 0, 0.5, 0.8684]]}}, "notes_on_the_results": {"notes": ["The formation energy is relative to fcc Sr (ferromagnetic in r²SCAN, unlike the real metal; the moments lower it by about 8 meV per atom), fcc Au, hcp Zn and grey Sn.", "No lower state came from starting with parallel spins."]}, "run_times": {"relaxation_and_ground_state": ["The learned potential PET-MAD, first guess at the structure, which DFT may not use (10 atoms): 13 s on 4 vCPUs (AMD EPYC).", "r²SCAN single point, 5 runs (10 atoms): from 8 s (128 k-points, light settings) to 75 s (128 k-points, spin-polarised, light settings) on 4 vCPUs (AMD EPYC), summing to 2.6 min.", "r²SCAN relaxation (10 atoms, 192 k-points, 6 steps): 25 s on 16 vCPUs (AMD EPYC).", "r²SCAN single point with band energies (10 atoms, 196 k-points, bands at 101 k-points): 13 s on 16 vCPUs (AMD EPYC).", "r²SCAN single point with density of states (10 atoms, 72 k-points, 576-point k-mesh for the density of states): 32 s on 4 vCPUs (AMD EPYC).", "r²SCAN+SOC single point with density of states (10 atoms, 72 k-points, 576-point k-mesh for the density of states): 73 s on 16 vCPUs (AMD EPYC).", "Together these used 43 vCPU-minutes."]}}